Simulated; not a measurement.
{"formula": "Rb3ScU2S6", "space_group": "C2/m", "property": "Bader charges", "method": {"name": "r²SCAN+rVV10, with Bader's analysis of the density", "program": "our DFT code", "known_error": "In our tests on over 100 crystals, our DFT code's and VASP's mean charges of an element differed by 0.01 e in the median, and by about 0.3 e at most, in perchlorates, where our DFT code's match a calculation with all the electrons."}, "notes": ["A Bader charge is not an oxidation state: in a salt it's usually smaller, and in an alloy it also counts how the atoms share the space.", "Our own script averages the atoms' charges, and gives any maximum of the density on a bond between two like atoms of a non-metal or metalloid to those atoms.", "Electrons between the atoms, as in an electride, count as an atom's unless the density has a maximum there.", "The values leave out spin–orbit coupling.", "The remaining notes are on the crystal's structure and ground state.", "A partly filled 5f shell has several states in r²SCAN, and a calculation can end in one that is up to 0.1 eV per atom above the lowest, with another gap and another ranking of the magnetic orders.", "The ground state's moments on uranium are the spins alone, without the orbital moments that spin–orbit coupling brings. The real moments on uranium, and their order, may be quite different, or they may vanish.", "r²SCAN puts the filled 5f levels of uranium too high and the empty ones too low, which can close a gap, and then makes its magnetic order unreliable.", "r²SCAN+rVV10 can give a metal moments that are too large, or that the real one lacks, and can choose the wrong order."], "caution": "The crystal's structure or ground state is in some doubt; see the notes after the results.", "values": {"mean_charges_e": {"Rb": 0.79, "Sc": 1.86, "U": 1.94, "S": -1.35}, "mean_basin_volumes_Å3": {"Rb": 27.2, "Sc": 10.9, "U": 21.5, "S": 31.5}}, "structure": {"cell": {"a": 7.015, "b": 12.134, "c": 7.975, "beta": 107.07}, "sites": [["Rb", "2a", 0, 0, 0], ["Rb", "4g", 0, 0.3311, 0], ["Sc", "2d", 0, 0.5, 0.5], ["U", "4h", 0, 0.1662, 0.5], ["S", "4i", 0.2488, 0, 0.6943], ["S", "8j", 0.2225, 0.3418, 0.6931]], "relaxed_in": "r²SCAN+rVV10", "starting_structure": "a calculated one from the Alexandria database"}, "ground_state": {"method": "r²SCAN+rVV10", "program": "our DFT code", "energy_above_hull_meV_per_atom": 10, "magnetic_order": "ferromagnetic", "kind_of_order_is_decided_in_this_method": false}, "notes_on_the_results": {"notes": ["The remaining notes are on the crystal's structure and ground state.", "The magnetic order is undecided, since an order that lay near or below parallel spins in rougher runs has no final run on this structure.", "The ground state's bands, in r²SCAN+rVV10, touch or overlap only slightly, and that functional can close a real gap.", "Spin–orbit coupling takes the ground state's density of states at the Fermi level from 0.10 to 0.03 per eV per atom."]}, "run_times": {"this_property": ["Our DFT code, r²SCAN+rVV10 single point with Bader charges, with its SCF unconverged (24 atoms, 140 k-points, spin-polarised): 15 min on 16 vCPUs (Intel Xeon).", "Our DFT code, r²SCAN+rVV10 single point with Bader charges (24 atoms, 140 k-points, spin-polarised): 23 min on 32 vCPUs (Intel Xeon).", "Together these used 16 vCPU-hours."]}}